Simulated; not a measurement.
{"material": "amorphous SiO₂/largely crystalline HfO₂ with an oxide layer of 50% Al and 50% Tc", "family": "dipole layers between amorphous silica and largely crystalline hafnia", "design": {"dopant": "Tc", "codopant": "Al", "share": 50}, "added_cations_1e14_per_cm2": {"Al": 3.63, "Tc": 3.63}, "method": "Learned potentials made this structure. NEP89 quenched the two films, and PET-MAD relaxed them, and then, with every mass set to 25 u, melted the middle of the stack at 5000 K, held it at 3200 K for 4.5 ps, cooled it to 1400 K in 9 ps and then to 100 K, and relaxed it. r²SCAN at 500 eV (PAW, Γ point, dipole correction) then relaxed it for up to 12 steps, towards 0.12 eV/Å. Atoms tagged 0 stayed where the potentials put them, and those tagged 2 moved as one body. The undoped stacks' and crystalline oxides' values were calculated beforehand in the DFT code, with the same PAW files. A threshold shift is the vacuum step of a blank, which is the same stack with a layer of HfO₂, less this stack's. In trials with Tc alone, no chain of bonds joined the silica to the hafnia in 8 of 11 cells. The shift of such a cell is that of two separate faces with the oxide between them, and not of a bonded gate stack.", "check_against_measurements": "This method missed its check: for six elements, differences between mean shifts were 0.32 V off, where 0.25 was allowed and predicting no change gives 0.44. That supports a large change's direction, and not its size. The other quantities are unchecked. Measured with Al alone, in other stacks: +40 mV for each 10¹⁴/cm² (Suarez-Segovia et al., IEEE Electron Device Letters), and +0.12 V for 0.56 nm of its oxide (Zheng et al., IEEE Transactions on Electron Devices, 2022). No measured shift was compared for Tc.", "limits": "There is no silicon channel, gate metal or fixed charge, and the layer was put at the interface by hand. The potentials have no explicit long-range electrostatics. PET-MAD's energies favour large dipoles more than r²SCAN's do, so it probably exaggerates differences between layers. The slab's free faces can set its gap. The melt's height is fixed by an assumed volume for each oxide, which the added thickness mostly repeats.", "note": "This is one small glass. Its step scatters from glass to glass by 0.6 to 1.2 V, depending on the layer, so only the mean of many is a prediction. A state's shares are as the DFT code divides it among the atoms, and another division would give other shares.", "zero_of_the_shifts": "The blank only adds HfO₂ to HfO₂, which should shift nothing, yet its vacuum step lies 0.26 ± 0.05 V from that of the stack with no layer, for an unknown cause. So the zero of these shifts is unsure by about that much, and those from the blank were mostly more negative than the measured ones.", "left_out_of_the_mean_because": "the gap was under 0.2 eV", "r2SCAN": {"vacuum_step_hafnia_less_silica_eV": -1.459, "slab_gap_eV": 0.002, "highest_filled_state_shares": {"Si": 0.02, "O": 0.94, "Hf": 0.0, "Tc": 0.03, "Al": 0.0}, "lowest_empty_state_shares": {"Si": 0.0, "O": 0.44, "Hf": 0.01, "Tc": 0.53, "Al": 0.0}, "threshold_shift_V": -0.562, "largest_force_left_eV_per_angstrom": 0.155, "dopants": {"Al": {"effective_coordination_number": 4.32, "oxygen_bond_angstrom": 1.79, "share_of_its_oxygens_on_Si": 0.31, "share_of_its_oxygens_on_Hf": 0.23}, "Tc": {"effective_coordination_number": 4.12, "oxygen_bond_angstrom": 1.781, "share_of_its_oxygens_on_Si": 0.12, "share_of_its_oxygens_on_Hf": 0.41}}, "Si_O_Si_bridges": 44, "oxygens_on_one_Si": 8, "O_O_bonds": 1}, "structure_from_the_learned_potentials": {"cell_angstrom": [10.5, 10.5, 30.0], "elements": "Si O O Si O O Si O O O O O O O O O O O Si Si O Si O O O O Si Si O O Si O O Si Si O Si O Si Si O O O O Si Si O O O O O O O Si Si O O O Si Si Si O O Si O O O Si O O O Si O Hf Hf O Hf O O O Hf O O Hf O O O O O O Hf Hf Hf O O O O Hf O Hf Hf O O Hf Hf O O Hf O Hf Hf O Hf O Hf O Hf O O O O O Hf O O Hf O O O Hf O O O O O O O O O O O Hf O Hf O O O Tc O O O Al O O O O O O Al Al O O O Al Tc O O Tc O O Tc O", "tags": "1101100101110010011011110110010001000101000001111001001000110110100010101112221221122122211212112222111212211222211211112211221211212112212211121111111111111111111111111111", "positions_angstrom": [[3.6, 9.562, 12.679], [3.522, 6.777, 9.611], [6.627, 9.704, 5.283], [8.775, 0.964, 12.863], [6.713, 9.694, 10.062], [6.718, 4.893, 7.477], [4.509, 2.993, 8.19], [5.888, 2.911, 9.03], [7.6, 8.615, 7.575], [10.098, 0.118, 12.44], [8.43, 7.0, 13.983], [4.925, 10.309, 12.073], [5.556, 5.339, 5.14], [1.045, 4.351, 5.8], [3.799, 9.507, 9.613], [8.348, 3.036, 8.14], [1.243, 9.675, 5.414], [7.494, 4.671, 10.083], [6.921, 7.264, 13.368], [0.204, 8.68, 6.19], [3.876, 9.166, 14.246], [6.446, 9.916, 11.665], [2.388, 3.979, 20.819], [9.2, 8.934, 9.754], [4.457, 6.346, 7.259], [7.397, 0.633, 12.152], [3.013, 8.181, 10.217], [7.862, 9.688, 6.36], [9.864, 2.401, 6.103], [9.094, 6.46, 11.32], [4.021, 10.445, 8.299], [7.293, 3.114, 5.692], [2.915, 6.08, 5.166], [0.04, 3.105, 12.696], [3.371, 5.82, 8.322], [4.822, 3.277, 6.61], [7.117, 3.914, 8.72], [9.015, 2.533, 12.6], [1.555, 5.878, 6.056], [7.612, 6.103, 10.834], [3.652, 4.265, 8.739], [3.831, 10.454, 5.179], [1.917, 5.953, 7.637], [3.85, 1.557, 8.389], [6.113, 4.17, 6.138], [0.952, 0.591, 11.616], [7.159, 7.186, 9.715], [5.835, 7.378, 14.569], [2.274, 0.0, 12.383], [1.891, 1.73, 6.032], [5.171, 9.845, 7.318], [0.97, 2.228, 11.674], [8.015, 0.734, 6.848], [0.844, 2.901, 6.537], [4.306, 7.761, 15.066], [9.223, 9.119, 5.682], [2.683, 10.059, 7.464], [0.941, 3.118, 8.15], [0.266, 9.165, 9.394], [7.676, 8.632, 9.229], [2.395, 0.167, 5.977], [1.394, 8.177, 10.022], [4.181, 7.761, 16.723], [8.362, 2.306, 6.669], [0.731, 0.1, 10.074], [4.749, 7.971, 5.26], [0.517, 7.113, 5.799], [4.431, 6.442, 5.645], [0.155, 4.171, 8.482], [0.293, 8.938, 7.797], [0.068, 4.668, 12.68], [5.069, 9.499, 5.719], [10.385, 9.066, 19.199], [6.553, 2.084, 20.764], [9.099, 0.288, 19.657], [3.747, 9.092, 23.041], [4.864, 7.343, 23.33], [6.229, 0.34, 24.802], [5.547, 2.537, 18.895], [3.745, 5.597, 23.041], [4.862, 0.342, 23.327], [10.378, 0.279, 21.221], [9.14, 5.263, 15.606], [7.528, 9.086, 24.431], [3.747, 2.094, 23.04], [10.368, 7.282, 21.098], [8.997, 5.589, 23.042], [6.273, 2.086, 22.844], [8.672, 0.336, 24.852], [7.7, 7.268, 20.854], [9.062, 7.455, 19.349], [2.279, 9.09, 24.434], [1.27, 5.668, 20.74], [3.423, 3.844, 24.854], [0.009, 5.468, 19.05], [5.058, 5.751, 19.206], [8.672, 3.834, 24.851], [4.862, 3.845, 23.328], [8.677, 7.338, 24.858], [7.524, 2.085, 24.428], [3.78, 0.149, 19.471], [4.015, 3.696, 17.272], [5.112, 8.977, 19.239], [2.276, 2.092, 24.43], [3.852, 7.463, 18.689], [0.98, 3.843, 24.804], [8.999, 9.086, 23.041], [1.278, 8.987, 20.658], [7.62, 3.89, 20.957], [10.116, 7.338, 23.333], [10.112, 3.837, 23.328], [1.028, 9.081, 22.85], [7.527, 5.587, 24.431], [2.354, 0.226, 20.928], [6.483, 8.999, 20.744], [3.428, 7.345, 24.86], [1.379, 2.08, 20.73], [7.615, 0.285, 21.085], [8.823, 7.057, 17.2], [5.103, 0.438, 21.032], [6.275, 9.084, 22.846], [6.235, 7.338, 24.804], [3.874, 3.996, 19.422], [3.126, 1.978, 15.495], [6.23, 3.841, 24.802], [2.276, 5.593, 24.433], [2.451, 7.277, 20.628], [1.023, 2.086, 22.846], [10.481, 2.037, 19.328], [9.123, 3.684, 19.6], [6.274, 5.588, 22.846], [6.491, 5.16, 16.519], [1.025, 5.586, 22.848], [10.395, 3.866, 21.203], [3.304, 6.66, 14.516], [3.423, 0.344, 24.852], [8.996, 2.085, 23.038], [0.384, 6.898, 14.037], [0.985, 7.337, 24.809], [0.981, 0.342, 24.803], [4.361, 0.589, 17.461], [6.42, 5.664, 20.73], [5.234, 7.333, 21.279], [10.113, 0.337, 23.328], [7.94, 5.552, 19.018], [6.25, 2.244, 16.09], [0.931, 6.43, 16.401], [9.666, 0.099, 15.912], [1.129, 3.577, 17.119], [8.001, 1.991, 19.362], [8.644, 0.667, 14.52], [1.747, 6.109, 14.811], [6.67, 6.134, 12.202], [2.989, 2.073, 19.34], [3.365, 8.209, 11.8], [10.037, 8.919, 15.672], [1.993, 4.356, 14.823], [2.572, 5.574, 18.678], [9.791, 7.029, 15.55], [1.147, 5.276, 17.68], [5.091, 3.825, 21.112], [0.457, 2.474, 14.183], [2.587, 9.108, 18.938], [9.753, 6.211, 12.877], [4.982, 2.212, 17.165], [8.813, 0.341, 17.366], [0.625, 1.031, 16.131], [1.626, 2.766, 15.567], [8.706, 3.665, 17.514], [7.895, 9.11, 19.218], [8.066, 5.248, 17.034], [6.932, 8.664, 12.553]]}, "structure_after_r2SCAN": {"cell_angstrom": [10.5, 10.5, 30.0], "elements": "Si O O Si O O Si O O O O O O O O O O O Si Si O Si O O O O Si Si O O Si O O Si Si O Si O Si Si O O O O Si Si O O O O O O O Si Si O O O Si Si Si O O Si O O O Si O O O Si O Hf Hf O Hf O O O Hf O O Hf O O O O O O Hf Hf Hf O O O O Hf O Hf Hf O O Hf Hf O O Hf O Hf Hf O Hf O Hf O Hf O O O O O Hf O O Hf O O O Hf O O O O O O O O O O O Hf O Hf O O O Tc O O O Al O O O O O O Al Al O O O Al Tc O O Tc O O Tc O", "tags": "1101100101110010011011110110010001000101000001111001001000110110100010101112221221122122211212112222111212211222211211112211221211212112212211121111111111111111111111111111", "positions_angstrom": [[3.761, 9.642, 12.58], [3.518, 6.774, 9.612], [6.627, 9.704, 5.283], [8.985, 1.104, 12.604], [6.77, 9.804, 9.937], [6.718, 4.893, 7.477], [4.509, 2.993, 8.19], [5.889, 2.911, 9.025], [7.6, 8.615, 7.575], [10.286, 0.227, 12.182], [8.776, 7.198, 13.683], [5.092, 10.387, 11.982], [5.556, 5.339, 5.14], [1.045, 4.351, 5.8], [3.814, 9.508, 9.6], [8.348, 3.036, 8.14], [1.243, 9.675, 5.414], [7.467, 4.69, 10.07], [7.209, 7.454, 13.218], [0.204, 8.68, 6.19], [4.056, 9.264, 14.138], [6.611, 10.07, 11.538], [2.439, 3.857, 20.21], [9.244, 9.01, 9.755], [4.457, 6.346, 7.259], [7.573, 0.819, 11.927], [3.043, 8.188, 10.215], [7.862, 9.688, 6.36], [9.864, 2.401, 6.103], [9.25, 6.411, 11.034], [4.021, 10.445, 8.299], [7.293, 3.114, 5.692], [2.915, 6.08, 5.166], [0.36, 3.178, 12.443], [3.371, 5.82, 8.322], [4.822, 3.277, 6.61], [7.117, 3.914, 8.72], [9.307, 2.664, 12.391], [1.555, 5.878, 6.056], [7.706, 6.138, 10.738], [3.652, 4.265, 8.739], [3.831, 10.454, 5.179], [1.917, 5.953, 7.637], [3.85, 1.557, 8.389], [6.113, 4.17, 6.138], [1.168, 0.665, 11.398], [7.194, 7.25, 9.687], [6.159, 7.62, 14.433], [2.448, 0.081, 12.226], [1.891, 1.73, 6.032], [5.171, 9.845, 7.318], [1.226, 2.292, 11.38], [8.015, 0.734, 6.848], [0.844, 2.901, 6.537], [4.571, 7.832, 14.868], [9.223, 9.119, 5.682], [2.683, 10.059, 7.464], [0.941, 3.118, 8.15], [0.318, 9.183, 9.376], [7.728, 8.686, 9.205], [2.395, 0.167, 5.977], [1.411, 8.19, 10.068], [4.363, 7.675, 16.468], [8.362, 2.306, 6.669], [0.901, 0.135, 9.881], [4.749, 7.971, 5.26], [0.517, 7.113, 5.799], [4.431, 6.442, 5.645], [0.181, 4.17, 8.517], [0.293, 8.938, 7.797], [0.41, 4.741, 12.364], [5.069, 9.499, 5.719], [10.469, 8.992, 18.562], [6.528, 2.009, 20.059], [9.141, 0.234, 19.004], [3.773, 9.007, 22.374], [4.89, 7.258, 22.662], [6.255, 0.256, 24.135], [5.381, 2.267, 18.248], [3.771, 5.512, 22.374], [4.888, 0.257, 22.66], [10.424, 0.206, 20.563], [9.496, 5.266, 14.985], [7.554, 9.001, 23.763], [3.773, 2.009, 22.372], [10.407, 7.194, 20.453], [9.023, 5.504, 22.374], [6.299, 2.001, 22.176], [8.698, 0.251, 24.185], [7.718, 7.164, 20.176], [9.153, 7.386, 18.728], [2.305, 9.006, 23.767], [1.334, 5.56, 20.11], [3.449, 3.759, 24.186], [0.065, 5.438, 18.407], [5.167, 5.522, 18.542], [8.698, 3.75, 24.184], [4.888, 3.76, 22.66], [8.702, 7.253, 24.191], [7.55, 2.001, 23.761], [3.844, 0.13, 18.842], [3.823, 3.515, 16.614], [5.234, 9.026, 18.651], [2.302, 2.008, 23.762], [4.032, 7.369, 18.462], [1.006, 3.758, 24.136], [9.024, 9.001, 22.373], [1.348, 8.937, 20.03], [7.661, 3.825, 20.268], [10.142, 7.253, 22.666], [10.138, 3.753, 22.661], [1.053, 8.996, 22.183], [7.553, 5.502, 23.763], [2.409, 0.175, 20.333], [6.588, 8.955, 20.086], [3.454, 7.26, 24.193], [1.4, 1.986, 20.084], [7.653, 0.231, 20.418], [9.06, 7.022, 16.588], [5.131, 0.393, 20.443], [6.301, 8.999, 22.179], [6.261, 7.253, 24.136], [3.898, 3.822, 18.757], [3.577, 1.945, 14.852], [6.256, 3.756, 24.134], [2.302, 5.508, 23.766], [2.498, 7.194, 20.121], [1.049, 2.001, 22.178], [10.485, 1.978, 18.69], [9.165, 3.599, 18.932], [6.3, 5.503, 22.178], [6.826, 5.142, 15.664], [1.05, 5.502, 22.18], [10.414, 3.812, 20.533], [3.694, 6.723, 14.131], [3.448, 0.259, 24.185], [9.022, 2.0, 22.37], [0.743, 7.026, 13.539], [1.011, 7.252, 24.141], [1.007, 0.258, 24.136], [4.35, 0.361, 16.804], [6.483, 5.534, 20.052], [5.193, 7.239, 20.484], [10.138, 0.252, 22.661], [8.017, 5.484, 18.26], [6.332, 2.074, 15.53], [1.205, 6.508, 15.875], [10.138, 0.21, 15.463], [1.172, 3.652, 16.571], [7.997, 1.937, 18.678], [8.902, 0.735, 14.226], [2.101, 6.223, 14.322], [6.881, 6.256, 12.157], [2.872, 1.965, 18.654], [3.482, 8.258, 11.766], [10.487, 9.031, 15.16], [2.419, 4.468, 14.382], [2.651, 5.514, 18.201], [10.13, 7.193, 15.057], [1.291, 5.335, 17.131], [5.134, 3.704, 20.463], [0.852, 2.549, 13.901], [2.706, 9.012, 18.44], [10.061, 6.263, 12.512], [4.884, 1.988, 16.331], [9.168, 0.428, 16.843], [1.121, 1.032, 15.8], [2.106, 2.932, 15.219], [8.812, 3.567, 16.807], [7.986, 9.037, 18.562], [8.352, 5.18, 16.319], [7.211, 8.829, 12.366]]}, "run_times": ["melt and quench of 2 cells with the learned potential PET-MAD, 64 runs (172 atoms): 3,551 to 6,414 s each on 4 vCPUs (AMD EPYC, Intel Xeon).", "r²SCAN relaxation, 128 runs (172 atoms): 168 to 1,793 s each on 16 vCPUs (AMD EPYC, Intel Xeon).", "HSE06 single point, 2 runs (172 atoms): 1,101 to 1,253 s each on 16 vCPUs (AMD EPYC, Intel Xeon)."]}